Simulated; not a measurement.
{"formula": "BaAuVTe3", "space_group": "P2_1/m", "property": "Bader charges", "method": {"name": "r²SCAN+rVV10, with Bader's analysis of the density", "program": "our DFT code", "known_error": "In our tests on over 100 crystals, our DFT code's and VASP's mean charges of an element differed by 0.01 e in the median, and by about 0.3 e at most, in perchlorates, where our DFT code's match a calculation with all the electrons."}, "notes": ["Sites are numbered by element in the order of the structure's list, and are given only where an element's atoms differ by 0.05 e or more.", "A Bader charge is not an oxidation state: in a salt it's usually smaller, and in an alloy it also counts how the atoms share the space.", "Our own script averages the atoms' charges, and gives any maximum of the density on a bond between two like atoms of a non-metal or metalloid to those atoms.", "Electrons between the atoms, as in an electride, count as an atom's unless the density has a maximum there.", "The values leave out spin–orbit coupling.", "The remaining notes are on the crystal's structure and ground state.", "r²SCAN+rVV10 can give a metal moments that are too large, or that the real one lacks, and can choose the wrong order."], "caution": "The crystal's structure or ground state is in some doubt; see the notes after the results.", "structure": {"cell": {"a": 8.595, "b": 4.345, "c": 9.796, "beta": 104.35}, "sites": [["Ba", "2e", 0.2035, 0.25, 0.2429], ["Au", "2e", 0.0938, 0.25, 0.5547], ["V", "2e", 0.6782, 0.25, 0.1449], ["Te", "2e", 0.114, 0.25, 0.865], ["Te", "2e", 0.538, 0.25, 0.8581], ["Te", "2e", 0.719, 0.25, 0.4424]], "relaxed_in": "r²SCAN+rVV10", "starting_structure": "a calculated one from the Open Quantum Materials Database"}, "values": {"mean_charges_e": {"Ba": 1.38, "Au": -0.28, "V": 1.18, "Te": -0.76}, "charges_of_unlike_sites_e": {"Te1": -0.98, "Te2": -0.99, "Te3": -0.32}, "mean_basin_volumes_Å3": {"Ba": 27.8, "Au": 22.9, "V": 13.0, "Te": 37.9}}, "ground_state": {"method": "r²SCAN+rVV10", "program": "our DFT code", "energy_above_hull_meV_per_atom": 93, "magnetic_order": "ferromagnetic", "kind_of_order_is_decided_in_this_method": false}, "notes_on_the_results": {"notes": ["The remaining notes are on the crystal's structure and ground state.", "The crystal's relaxation moved far from the starting structure.", "The magnetic order is undecided, since the lowest states are too close to rank with confidence."]}, "run_times": {"this_property": ["Our DFT code, r²SCAN+rVV10 single point with Bader charges (12 atoms, 280 k-points, spin-polarised): 93 s on 16 vCPUs (AMD EPYC)."]}}